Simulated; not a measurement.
{"formula": "SiTe2", "space_group": "I-42d", "property": "Seebeck coefficient against doping and temperature", "of": {"carriers": "holes"}, "method": {"name": "Boltzmann equation at a constant relaxation time, on r²SCAN's bands with spin–orbit coupling and without rVV10", "program": "The DFT code and BoltzTraP2 26.3.1", "known_error": "In our only tests with gaps over 1 eV in r²SCAN, on three oxides and TiCoSb, whose gaps reach 2.2 eV, it fell short of all 14 measured coefficients, typically by a third."}, "notes": ["BoltzTraP2 interpolated the bands from 202 k-points that symmetry leaves distinct, and misses further points near the edges by about 2 meV.", "Each mass is that of one parabolic band with as many holes and the same conductivity or Seebeck coefficient. Those are of the holes alone, and count the undoped crystal's own among them.", "The values without an axis are for grains of all orientations side by side.", "While one sign of carrier conducts, the coefficient depends on how the relaxation time changes with energy, and not on its length. The second set of values has scattering in proportion to the density of states, which in doped crystals missed measurements by more, nearly always falling short, and sometimes had the wrong sign.", "Doping only moves the Fermi level in the static crystal's bands, which is crude at 10²¹ per cm³. Phonon drag and polarons are left out, and whether the crystal can be so doped or so heated isn't calculated.", "The remaining notes are on the crystal's structure and ground state.", "Without spin–orbit coupling, a narrow gap in r²SCAN+rVV10 of a compound of Sb, Te, Hg or Tl can be too wide as well as too narrow.", "With spin–orbit coupling a gap in r²SCAN+rVV10 is usually too narrow, so it needn't be nearer the real one than the gap without."], "caution": "Some of these results are doubtful; see the notes after them.", "structure": {"cell": {"a": 6.337, "c": 9.912}, "sites": [["Si", "4a", 0, 0, 0], ["Te", "8d", 0.2403, 0.25, 0.125]], "relaxed_in": "r²SCAN+rVV10", "starting_structure": "a calculated one from the Open Quantum Materials Database"}, "values": {"net_doping_per_cm3": [1e+18, 1e+19, 1e+20, 1e+21], "seebeck_coefficient_microvolt_per_K": {"300 K": [410, 220, 87, 59], "600 K": [533, 339, 178, 102], "900 K": [596, 436, 258, 133]}, "seebeck_coefficient_with_scattering_by_density_of_states_microvolt_per_K": {"300 K": [354, 164, 30, -22], "600 K": [443, 248, 78, -15], "900 K": [487, 316, 132, 8]}, "seebeck_coefficient_by_axis_microvolt_per_K": {"a": {"300 K": [429, 238, 96, 64], "600 K": [553, 359, 193, 109], "900 K": [618, 455, 273, 140]}, "c": {"300 K": [391, 201, 72, 45], "600 K": [503, 310, 150, 82], "900 K": [556, 400, 224, 113]}}, "conductivity_over_relaxation_time_1e18_per_ohm_m_s": {"300 K": [0.05, 0.49, 4.2, 27], "600 K": [0.042, 0.42, 3.7, 25], "900 K": [0.034, 0.33, 3.0, 22]}, "conductivity_over_relaxation_time_by_axis_1e18_per_ohm_m_s": {"a": {"300 K": [0.038, 0.39, 4.0, 30], "600 K": [0.038, 0.38, 3.6, 27], "900 K": [0.034, 0.32, 3.1, 24]}, "c": {"300 K": [0.073, 0.69, 4.7, 21], "600 K": [0.051, 0.5, 3.9, 19], "900 K": [0.036, 0.34, 2.9, 17]}}, "undoped_seebeck_coefficient_microvolt_per_K": {"600 K": -97, "900 K": -122}, "undoped_seebeck_coefficient_with_scattering_by_density_of_states_microvolt_per_K": {"600 K": 97, "900 K": -58}, "undoped_seebeck_coefficient_by_axis_microvolt_per_K": {"a": {"600 K": -100, "900 K": -80}, "c": {"600 K": -93, "900 K": -191}}, "undoped_conductivity_over_relaxation_time_1e18_per_ohm_m_s": {"600 K": 0.00019, "900 K": 0.01}, "undoped_conductivity_over_relaxation_time_by_axis_1e18_per_ohm_m_s": {"a": {"600 K": 0.00017, "900 K": 0.0095}, "c": {"600 K": 0.00023, "900 K": 0.011}}, "undoped_carriers_of_each_sign_per_cm3": {"600 K": 2100000000000000.0, "900 K": 1.3e+17}, "fermi_level_below_the_valence_band_top_eV": {"300 K": [-0.06, 0.01, 0.12, 0.33], "600 K": [-0.18, -0.06, 0.09, 0.3], "900 K": [-0.35, -0.17, 0.02, 0.27]}, "conductivity_mass_in_electron_masses": {"300 K": [0.56, 0.57, 0.67, 1.0], "600 K": [0.67, 0.68, 0.76, 1.1], "900 K": [0.85, 0.86, 0.92, 1.3]}, "seebeck_mass_in_electron_masses": {"300 K": [0.52, 0.53, 0.66, 2.0], "600 K": [0.68, 0.7, 0.85, 1.9], "900 K": [0.98, 0.99, 1.1, 1.7]}, "highest_power_factor_over_relaxation_time_1e10_W_per_m_K2_s": {"300 K": 9.5, "600 K": 26, "900 K": 38}, "doping_at_that_power_factor_per_cm3": {"300 K": 1e+21, "600 K": 1e+21, "900 K": 1e+21}, "seebeck_coefficient_at_that_power_factor_microvolt_per_K": {"300 K": 59, "600 K": 102, "900 K": 133}, "with_a_coefficient_of_at_least_100_microvolt_per_K": {"highest_power_factor_over_relaxation_time_1e10_W_per_m_K2_s": {"300 K": 3.1}, "doping_at_that_power_factor_per_cm3": {"300 K": 7e+19}, "seebeck_coefficient_at_that_power_factor_microvolt_per_K": {"300 K": 102}}, "gap_of_these_bands_eV": 1.02}, "ground_state": {"method": "r²SCAN+rVV10", "program": "dft", "energy_above_hull_meV_per_atom": 3, "magnetic_order": "none"}, "notes_on_the_results": {"notes": ["The undoped crystal's own electrons and holes change the coefficient by 10 μV/K or more up to 10¹⁸ per cm³ at 900 K, and the second set's often at heavier doping and lower temperature too. Those values hang on the gap, and on giving electrons and holes the same relaxation time. r²SCAN usually makes a gap too narrow. HSE06 gives these bands a gap of 1.35 eV.", "The bands have a gap of 1.02 eV, against a gap of 1.20 eV without spin–orbit coupling.", "Within 0.3 eV of their top, the valence bands have maxima at Γ (one valley) and at a point near k = (0.61, 0, 0) (4 valleys, in one spin–orbit branch, 0.28 eV lower). Here k is in the reciprocal axes of the conventional cell. Valleys with a barrier of under 15 meV between them count as one. Where the coupling parts the spins, a valley that is named for a point may lie beside it.", "The undoped values hang on the gap, and the coefficient above all on the assumption that electrons and holes have the same relaxation time. At 600 K the two sets disagree even in its sign, so the bands alone don't settle it. At 600 K they hold only for a perfect crystal, since a real one's defects can outnumber so few carriers. At 300 K the gap is too wide for the sums to give them.", "The highest power factor is sought among the dopings of 10¹⁷ to 10²¹ per cm³ that give the coefficient the carriers' own sign, and leave the Fermi level within 0.5 eV of the gap. At 300, 600 and 900 K it is still rising at one of those limits. At 300 K its coefficient is under 100 μV/K in size, so the carriers' own conduction of heat would leave a poor thermoelectric."]}, "run_times": {"this_property": ["r²SCAN single point, 2 runs (6 atoms): 6 s (75 k-points) and 10 s (200 k-points) on 4 vCPUs (AMD EPYC).", "r²SCAN single point with band energies, 3 runs (6 atoms, 75 k-points): from 8 s (bands at 19 k-points) to 14 s (bands at 59 k-points) on 4 vCPUs (AMD EPYC), summing to 30 s.", "r²SCAN+SOC single point with band energies, 3 runs (6 atoms, 75 k-points): from 15 s (bands at 27 k-points) to 23 s (bands at 113 k-points) on 16 vCPUs (Intel Xeon), summing to 57 s.", "r²SCAN+SOC single point with band energies (6 atoms, 75 k-points, bands at 6 k-points): 28 s on 4 vCPUs (Intel Xeon).", "BoltzTraP2, band interpolation and Boltzmann transport (6 atoms, 10 bands, 202 irreducible k-points): 9 s on 4 vCPUs (AMD EPYC).", "BoltzTraP2, band interpolation and search for valleys (6 atoms, 10 bands, 202 irreducible k-points): 8 s on 4 vCPUs (AMD EPYC).", "Together these used 21 vCPU-minutes."]}}